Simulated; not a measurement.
{"formula": "LaMgPdAg", "space_group": "R3m", "property": "orbital make-up of the electronic states", "method": {"name": "r²SCAN, with Löwdin's projections of the states", "program": "our DFT code", "known_error": "In our tests on 61 crystals, our DFT code and VASP agreed within 0.05 eV on a centre and 1 point on a share nine times in ten, but another choice of orbitals often changes a share by 10 to 60% of itself, and typically moves a centre by 0.1 eV, or by 0.3 for an early metal's d and 0.7 for a metal's p."}, "notes": ["Our DFT code projects the states on free atoms' orbitals, made orthogonal by Löwdin's method, and our own script averages over energy, so counts and shares are approximate.", "A shell's centre is the mean energy of the middle 80% of its filled states, over all its element's atoms, and its marks are the means around their 10% and 90% points. Its count includes its share of the bonds, so a formally empty shell has one too.", "Energies are from the Fermi level, and states are counted down to −12 eV, or −17 for La 5d. A shell may have gaps between its marks, so its centre is a mean and needn't be a level. Weight in a distant band can pull a mark far out, and the centre too.", "Densities of states are of both spins, and are converged to about 5%, except beside narrow peaks and in dips. Those at the Fermi level are averaged over about 0.1 eV, so beside a steep edge they take in its tail.", "The rest of the states lies in shells that aren't named, such as most elements' outer s, or in no orbital, as between the atoms. Most metals' empty p shells aren't projected on, so their neighbours' counts and shares take in part of that weight.", "The d shell of La is wide enough to take in part of the neighbours' states, so its weight in the filled states and at the Fermi level can be too high.", "The f shell of La is empty in the free atom, so its count is mixed in from other states, and its weight in the filled states and at the Fermi level depends much on the projection."], "structure": {"cell": {"a": 4.679, "c": 14.553}, "sites": [["La", "3a", 0, 0, 0], ["Mg", "3a", 0, 0, 0.4899], ["Pd", "3a", 0, 0, 0.7907], ["Ag", "3a", 0, 0, 0.2128]], "relaxed_in": "r²SCAN", "starting_structure": "a calculated one from the Alexandria database"}, "values": {"filled_shells": {"La 5d": {"electrons_per_atom": 2.4, "centre_eV": -2.06, "lower_mark_eV": -5.1, "upper_mark_eV": -0.3}, "La 4f": {"electrons_per_atom": 0.1, "centre_eV": -2.16, "lower_mark_eV": -5.1, "upper_mark_eV": -0.2}, "Pd 4d": {"electrons_per_atom": 9.4, "centre_eV": -3.08, "lower_mark_eV": -4.1, "upper_mark_eV": -2.5}, "Ag 4d": {"electrons_per_atom": 9.8, "centre_eV": -5.44, "lower_mark_eV": -5.7, "upper_mark_eV": -4.6}}, "states_at_the_fermi_level_per_eV_per_atom": 0.54, "mean_states_per_eV_per_atom_in_ranges_from_the_fermi_level": {"−1.5 to 0 eV": 0.43, "−0.3 to 0 eV": 0.45, "0 to 0.3 eV": 0.69, "0 to 1.5 eV": 0.68}, "shares_at_the_fermi_level_percent": {"La 5d": 49, "Pd 4d": 6, "La 4f": 5, "Ag 4d": 2, "the rest": 39}, "states_at_the_fermi_level_per_eV_per_atom_of_its_element": {"La 5d": 1.04, "La 4f": 0.1, "Pd 4d": 0.12, "Ag 4d": 0.034}}, "ground_state": {"method": "r²SCAN", "program": "our DFT code", "energy_above_hull_meV_per_atom": 31, "magnetic_order": "none"}, "notes_on_the_results": {"notes": ["Within 1.5 eV of the Fermi level the density of states, per eV and atom and averaged over about 0.1 eV, is highest (0.84) at +0.35 eV. Within 1.5 eV of the Fermi level it is lowest (0.36) at −0.55 eV."]}, "run_times": {"this_property": ["Our DFT code, r²SCAN single point with density of states (4 atoms, 9×9×9 k-mesh, 17×17×17 k-mesh for the density of states): 73 s on 4 vCPUs (AMD EPYC)."]}}